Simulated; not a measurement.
{"formula": "LaCu4As3", "space_group": "P4/mmm", "property": "plasma frequency and Fermi velocity", "method": {"name": "r²SCAN", "program": "The DFT code and BoltzTraP2 26.3.1", "known_error": "In our tests on 28 metals, its plasma frequencies missed the measured ones by 13% in the median and were mostly too high, most of all in the magnets Fe and FeSn, at 1.7 and 2.6 times the measured."}, "notes": ["BoltzTraP2 interpolated the bands from 2312 irreducible k-points. The sums over the Fermi surface are at 300 K, without spin–orbit coupling. The plasma frequency is Drude's, unscreened. All electrons are taken to have one mean free path λ, which isn't calculated. Correlations that make electrons heavier are left out."], "structure": {"cell": {"a": 4.004, "c": 8.695}, "sites": [["La", "1a", 0, 0, 0], ["Cu", "4i", 0, 0.5, 0.3353], ["As", "1b", 0, 0, 0.5], ["As", "2h", 0.5, 0.5, 0.1768]], "relaxed_in": "r²SCAN", "starting_structure": "a calculated one from the Alexandria database"}, "values": {"plasma_frequency_eV": 4.19, "rms_fermi_velocity_1e5_m_per_s": 5.88, "resistivity_times_mean_free_path_1e-16_ohm_m2": 17.2, "lowest_plasma_frequency_eV": 3.98, "highest_plasma_frequency_eV": 4.58, "resistivity_times_mean_free_path_along_best_axis_1e-16_ohm_m2": 14.8, "resistivity_times_mean_free_path_along_worst_axis_1e-16_ohm_m2": 18.7}, "ground_state": {"method": "r²SCAN", "program": "dft", "energy_above_hull_meV_per_atom": 42, "magnetic_order": "none"}, "notes_on_the_results": {"notes": ["The plasma frequency is 3.98 eV in the ab plane and 4.58 along c, with a root mean square of 4.19. On their own k-mesh, these sums have 0.34 states per eV and atom at the Fermi level.", "The resistivity times λ is 18.7 × 10⁻¹⁶ Ω m² in the ab plane and 14.8 along c, with a harmonic mean of 17.2."]}, "run_times": {"this_property": ["r²SCAN single point with band energies, 2 runs (8 atoms, 294 k-points): 15 s (bands at 65 k-points) and 18 s (bands at 147 k-points) on 4 vCPUs (AMD EPYC).", "r²SCAN single point with band energies, 8 runs (8 atoms, 294 k-points): from 11 s (bands at 360 k-points) to 21 s (bands at 1,156 k-points) on 16 vCPUs (AMD EPYC), summing to 2.1 min.", "BoltzTraP2, band interpolation and Boltzmann transport, 5 runs (8 atoms, 5 bands): from 4 s (65 irreducible k-points) to 49 s (2,312 irreducible k-points) on 4 vCPUs (AMD EPYC), summing to 73 s.", "Together these used 41 vCPU-minutes."]}}